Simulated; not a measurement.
{"formula": "Sb16Se3", "space_group": "R-3m", "property": "relaxed structure and formation energy", "method": {"name": "r²SCAN+rVV10", "program": "dft", "known_error": "On layered crystals in our tests, it missed measured formation enthalpies by 0.08 eV per atom and volumes by 1.9% on average. Its competing phases and elements may have used one too. Put on one zero, their energies agreed within 0.13 meV per atom in nine of ten, but about one magnetic run in fifty ended in another state."}, "notes": ["A learned potential took the relaxation's first steps, and DFT finished it. No distortion of lower symmetry was looked for, except any that an order of spins or orbitals brings, so the crystal may be unstable against one.", "The values with spin–orbit coupling rest on a further run, with no atom moved. All the others leave it out.", "The hull is built from a list of measured and predicted phases of these elements, in the same method. Most of those were relaxed by a learned potential and then loosely by DFT, which in a few left the potential's cell as it was.", "A label such as Sb1 counts that element's sites, in the structure's order.", "The formation energy is relative to rhombohedral Sb and trigonal Se.", "Our list of phases has no other structure of this formula, so none was compared."], "caution": "Some of these results are doubtful; see the notes after them.", "structure": {"cell": {"a": 4.266, "c": 107.559}, "sites": [["Sb", "6c", 0, 0, 0.0515], ["Sb", "6c", 0, 0, 0.1021], ["Sb", "6c", 0, 0, 0.1595], ["Sb", "6c", 0, 0, 0.2096], ["Sb", "6c", 0, 0, 0.2675], ["Sb", "6c", 0, 0, 0.3173], ["Sb", "6c", 0, 0, 0.4211], ["Sb", "6c", 0, 0, 0.4713], ["Se", "3a", 0, 0, 0], ["Se", "6c", 0, 0, 0.3628]], "relaxed_in": "r²SCAN+rVV10", "before_relaxation": {"source": "a guess, made by putting other elements into another crystal's structure, and relaxing or resizing it with learned potentials", "space_group": "R-3m", "cell": {"a": 4.236, "c": 114.113}, "sites": [["Sb", "6c", 0, 0, 0.0537], ["Sb", "6c", 0, 0, 0.1025], ["Sb", "6c", 0, 0, 0.1598], ["Sb", "6c", 0, 0, 0.2089], ["Sb", "6c", 0, 0, 0.266], ["Sb", "6c", 0, 0, 0.3176], ["Sb", "6c", 0, 0, 0.4222], ["Sb", "6c", 0, 0, 0.4715], ["Se", "3a", 0, 0, 0], ["Se", "6c", 0, 0, 0.3616]]}}, "values": {"formation_energy_eV_per_atom": -0.063, "energy_above_hull_meV_per_atom": 13, "cohesive_energy_eV_per_atom": 2.84, "band_gap_eV": 0.0, "states_at_fermi_level_per_eV_per_atom": 0.1, "unenhanced_sommerfeld_coefficient_mJ_per_K2_per_mol_of_atoms": 0.24, "density_g_per_cm3": 6.42, "volume_Å3_per_atom": 29.74, "magnetic_order": "none", "formation_energy_with_spin_orbit_eV_per_atom": -0.061, "band_gap_with_spin_orbit_eV": 0.0, "states_at_fermi_level_with_spin_orbit_per_eV_per_atom": 0.1, "dimensions_of_bonding": 2, "is_polar": false, "nearest_neighbours_Å": {"Sb–Se": 2.85, "Sb–Sb": 2.9}, "neighbours": {"Sb1": "3 Sb at 2.91 Å and 3 Se at 3.41 Å", "Sb2, Sb3, Sb4, Sb5, Sb7 and Sb8": "6 Sb (3 at 2.90 to 2.91 and 3 at 3.38 to 3.42 Å) [octahedron, uneven bonds, angles 77 to 95°]", "Sb6": "6 Se (3 at 2.85 and 3 at 3.01 Å) [SbSe₆ octahedron, angles 86 to 97°]", "Se1": "6 Sb at 3.01 Å [SeSb₆ octahedron]", "Se2": "6 Sb (3 at 2.85 and 3 at 3.41 Å)"}, "lowest_mixture_of_other_formulas": [{"formula": "Sb", "share_of_atoms": 0.737}, {"formula": "Sb2Se3", "space_group": "Pnma", "share_of_atoms": 0.263, "formation_energy_eV_per_atom": -0.289, "structure_is_from": "the Materials Project"}], "energy_above_that_mixture_meV_per_atom": 13}, "notes_on_the_results": {"notes": ["The states at the Fermi level are averaged over about 0.1 eV. Its bands overlap so little that this average may be what gives it most of them, so they and the Sommerfeld coefficient are only rough.", "Through its 3 Se, Sb1 shares edges with 3 Sb, and corners with 9 Sb (Sb–Se–Sb 77 to 166°). Through its 6 Se, Sb6 shares edges with 12 Sb, and corners with 6 Sb (Sb–Se–Sb 166 to 180°).", "The strongest bonds, judged by their lengths, form layers, and the shortest contact between those is Sb–Sb at 3.38 Å.", "No moments survive from a start with parallel spins.", "It has no gap, as the valence and conduction bands overlap, by at least 0.20 eV.", "With spin–orbit coupling it has no gap, as the valence and conduction bands overlap by at least 0.12 eV. Without it there is none, as they overlap by at least 0.20 eV. The two overlaps come from different k-points, so a change in them needn't all be the coupling's.", "Its bands, in r²SCAN+rVV10, touch or overlap only slightly, and that functional can close a real gap."]}, "run_times": {"relaxation_and_ground_state": ["The learned potential PET-MAD, first guess at the structure, which DFT may not use (19 atoms): 12 s on 4 vCPUs (AMD EPYC).", "r²SCAN+rVV10 single point, 2 runs (19 atoms, spin-polarised): 10 s (64 k-points, light settings) and 13 s (49 k-points) on 16 vCPUs (AMD EPYC).", "r²SCAN+rVV10 single point (19 atoms, 64 k-points, light settings): 53 s on 4 vCPUs (AMD EPYC).", "r²SCAN+rVV10 relaxation, 3 runs (19 atoms): from 11 s (100 k-points, 2 steps) to 32 s (100 k-points, 10 steps) on 16 vCPUs (AMD EPYC), summing to 70 s.", "r²SCAN+rVV10 single point with band energies, 4 runs (19 atoms, 100 k-points): from 30 s (bands at 71 k-points) to 56 s (bands at 153 k-points) on 16 vCPUs (AMD EPYC), summing to 2.5 min.", "r²SCAN+rVV10 single point with density of states (19 atoms, 49 k-points, 392-point k-mesh for the density of states): 34 s on 16 vCPUs (AMD EPYC).", "r²SCAN+rVV10+SOC single point with density of states (19 atoms, 49 k-points, 392-point k-mesh for the density of states): 10 min on 16 vCPUs (AMD EPYC).", "r²SCAN+rVV10+SOC single point with band energies (19 atoms, 49 k-points, bands at 10 k-points): 31 s on 16 vCPUs (AMD EPYC).", "Together these used 4.2 vCPU-hours."]}}